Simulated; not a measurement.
{"formula": "Ca2MgAs2", "space_group": "Cmc2_1", "property": "electronic permittivity and Born charges", "method": {"name": "HSE06 perturbation theory, with the ions held, on the structure from r²SCAN+rVV10", "program": "dft", "known_error": "In our tests of HSE06 on 19 crystals without moments, the electronic permittivity was typically 2% from the measured one, and at worst 35% too low."}, "notes": ["The indices and the reflectance, at normal incidence, hold well below the gap and above the vibrations, and the polarisability is by Clausius and Mossotti's relation. A single permittivity is a mean over directions, and the single index and the reflectance follow from the mean electronic permittivity. The principal indices are listed lowest first, and the birefringence is their spread.", "Tensors have x along a and y in the plane of a and b, and a Born tensor is that of the atom at its site's listed position, with a row for each direction of the field. An element's sites are numbered in the structure's order.", "The structure's stability wasn't tested in HSE06.", "The remaining notes are on the crystal's structure and ground state.", "The gap in r²SCAN+rVV10 is typically 20 to 30% too narrow, by our tests."], "values": {"electronic_permittivity": 7.67, "refractive_index": 2.77, "principal_refractive_indices": [2.761, 2.774, 2.775], "birefringence": 0.014, "reflectance_below_the_gap": 0.22, "electronic_polarisability_Å3_per_formula_unit": 20.6, "electronic_permittivity_tensor": [[7.7, 0, 0], [0, 7.69, 0], [0, 0, 7.62]], "born_charges_e": [{"site": "Ca1", "mean": 2.04, "tensor": [[2.28, 0, 0], [0, 1.59, -0.14], [0, -0.14, 2.26]]}, {"site": "Ca2", "mean": 2.35, "tensor": [[2.33, 0, 0], [0, 2.81, -0.33], [0, -0.39, 1.92]]}, {"site": "Mg", "mean": 1.65, "tensor": [[1.79, 0, 0], [0, 1.54, -0.07], [0, 0.13, 1.63]]}, {"site": "As1", "mean": -3.0, "tensor": [[-3.18, 0, 0], [0, -3.13, -0.22], [0, -0.05, -2.7]]}, {"site": "As2", "mean": -3.05, "tensor": [[-3.22, 0, 0], [0, -2.82, 0.43], [0, 0.18, -3.11]]}]}, "structure": {"cell": {"a": 4.284, "b": 16.198, "c": 7.205}, "sites": [["Ca", "4a", 0, 0.0345, 0], ["Ca", "4a", 0, 0.2013, 0.3364], ["Mg", "4a", 0, 0.4022, 0.157], ["As", "4a", 0, 0.1767, 0.7513], ["As", "4a", 0, 0.4383, 0.7918]], "relaxed_in": "r²SCAN+rVV10", "starting_structure": "a calculated one, made by putting other elements into a structure from the Materials Project or the Crystallography Open Database and relaxing it with the learned potential PET-OMat"}, "ground_state": {"method": "r²SCAN+rVV10", "program": "dft", "energy_above_hull_meV_per_atom": 0, "magnetic_order": "none"}, "run_times": {"this_property": ["HSE06 single point (10 atoms, 24 k-points): 16 s on 16 vCPUs (AMD EPYC).", "HSE06 DFPT permittivity and Born charges with their ground state (10 atoms, 24 k-points, further k-points of its own for the field's response): 4.4 min on 16 vCPUs (AMD EPYC).", "Together these used 74 vCPU-minutes."]}}